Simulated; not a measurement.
{"material": "amorphous SiO₂/largely crystalline HfO₂ with an oxide layer of 50% Hg and 50% Mo", "family": "dipole layers between amorphous silica and largely crystalline hafnia", "design": {"dopant": "Mo", "codopant": "Hg", "share": 50}, "added_cations_1e14_per_cm2": {"Hg": 3.63, "Mo": 3.63}, "method": "Learned potentials made this structure. NEP89 quenched the two films, and PET-MAD relaxed them, and then, with every mass set to 25 u, melted the middle of the stack at 5000 K, held it at 3200 K for 4.5 ps, cooled it to 1400 K in 9 ps and then to 100 K, and relaxed it. r²SCAN at 500 eV (PAW, Γ point, dipole correction) then relaxed it for up to 12 steps, towards 0.12 eV/Å. Atoms tagged 0 stayed where the potentials put them, and those tagged 2 moved as one body. The undoped stacks' and crystalline oxides' values were calculated beforehand in the DFT code, with the same PAW files. A threshold shift is the vacuum step of a blank, which is the same stack with a layer of HfO₂, less this stack's.", "check_against_measurements": "This method missed its check: for six elements, differences between mean shifts were 0.32 V off, where 0.25 was allowed and predicting no change gives 0.44. That supports a large change's direction, and not its size. The other quantities are unchecked. No measured shift was compared for Hg. No measured shift was compared for Mo.", "limits": "There is no silicon channel, gate metal or fixed charge, and the layer was put at the interface by hand. The potentials have no explicit long-range electrostatics. PET-MAD's energies favour large dipoles more than r²SCAN's do, so it probably exaggerates differences between layers. The slab's free faces can set its gap. The melt's height is fixed by an assumed volume for each oxide, which the added thickness mostly repeats.", "note": "This is one small glass. Its step scatters from glass to glass by 0.6 to 1.2 V, depending on the layer, so only the mean of many is a prediction. A state's shares are as the DFT code divides it among the atoms, and another division would give other shares.", "zero_of_the_shifts": "The blank only adds HfO₂ to HfO₂, which should shift nothing, yet its vacuum step lies 0.26 ± 0.05 V from that of the stack with no layer, for an unknown cause. So the zero of these shifts is unsure by about that much, and those from the blank were mostly more negative than the measured ones.", "threshold_shift_of_all_cells_V": {"mean": -0.669, "standard_error": 0.073, "cells": 98, "mean_from_the_stack_with_no_layer": -0.416}, "r2SCAN": {"vacuum_step_hafnia_less_silica_eV": -1.36, "slab_gap_eV": 2.56, "highest_filled_state_shares": {"O": 0.94, "Si": 0.0, "Hf": 0.05, "Hg": 0.01, "Mo": 0.0}, "lowest_empty_state_shares": {"O": 0.38, "Si": 0.0, "Hf": 0.02, "Hg": 0.16, "Mo": 0.44}, "threshold_shift_V": 0.07, "largest_force_left_eV_per_angstrom": 0.091, "dopants": {"Hg": {"effective_coordination_number": 3.31, "oxygen_bond_angstrom": 2.159, "share_of_its_oxygens_on_Si": 0.0, "share_of_its_oxygens_on_Hf": 0.64}, "Mo": {"effective_coordination_number": 4.13, "oxygen_bond_angstrom": 1.802, "share_of_its_oxygens_on_Si": 0.0, "share_of_its_oxygens_on_Hf": 0.71}}, "Si_O_Si_bridges": 47, "oxygens_on_one_Si": 2, "O_O_bonds": 0}, "structure_from_the_learned_potentials": {"cell_angstrom": [10.5, 10.5, 30.0], "elements": "O Si O Si O O O Si Si Si Si O O O O O O O Si O O O O O O O O Si Si O O O Si Si Si Si O O O O O Si O Si Si O O Si O O O Si Si Si O O Si O O O O O O O O O O Si Si O O Si O O O Hf Hf O O O O Hf Hf O O Hf O O O Hf Hf O Hf O O O O O O Hf Hf Hf O Hf Hf O O O O O O O O O Hf Hf Hf O O O O Hf Hf O O O Hf O O Hf O Hf Hf O Hf O O O O Hf O O O O Hg O O O Mo Hg O Mo O O O O O O O Mo O O Hg Hg Mo O O O", "tags": "000111001000100001110011001000101100001100001110000111111100111110111110122111221122221221111121112222111211111111122221222222111121212122122222111111111111111111111111", "positions_angstrom": [[5.39, 8.342, 5.806], [2.246, 3.444, 5.889], [2.34, 6.485, 7.874], [2.386, 8.984, 11.476], [9.064, 5.2, 10.65], [6.159, 9.286, 12.543], [1.194, 2.421, 5.172], [0.856, 8.887, 6.388], [7.772, 4.391, 10.073], [4.861, 2.137, 6.504], [2.404, 6.354, 6.244], [0.125, 1.775, 7.497], [9.671, 9.526, 10.293], [1.341, 10.381, 5.95], [5.27, 7.155, 8.121], [6.27, 3.005, 6.516], [5.158, 4.375, 8.364], [3.254, 3.651, 9.87], [1.658, 1.363, 11.2], [5.583, 6.776, 12.422], [3.773, 2.955, 5.597], [7.704, 4.504, 8.4], [8.85, 9.738, 12.764], [2.468, 3.649, 14.955], [3.962, 6.274, 5.876], [1.108, 8.76, 7.985], [2.373, 8.082, 10.142], [6.443, 4.4, 7.369], [5.823, 9.786, 6.419], [7.312, 9.922, 5.83], [7.336, 0.321, 10.139], [1.628, 7.661, 5.65], [5.499, 5.196, 12.118], [6.915, 1.664, 10.947], [0.986, 2.712, 8.477], [5.941, 8.342, 8.977], [6.418, 5.698, 6.377], [5.719, 9.681, 8.048], [2.627, 0.062, 11.224], [0.876, 8.879, 12.202], [4.353, 1.982, 8.055], [0.433, 1.247, 5.993], [5.031, 0.62, 5.946], [8.786, 10.09, 6.383], [10.11, 9.905, 11.798], [5.122, 8.409, 10.35], [3.578, 8.476, 12.435], [1.553, 7.498, 8.887], [9.752, 8.802, 6.12], [9.444, 0.815, 5.531], [1.853, 4.984, 5.554], [2.685, 4.055, 11.329], [0.098, 5.174, 10.124], [5.129, 8.23, 11.955], [0.244, 0.896, 11.867], [2.264, 2.628, 12.016], [7.317, 10.192, 13.212], [5.486, 2.288, 10.383], [0.121, 3.906, 9.124], [8.699, 10.322, 7.998], [7.536, 8.318, 9.295], [6.405, 4.966, 10.767], [2.238, 7.197, 16.702], [0.316, 6.625, 9.452], [1.459, 1.722, 9.651], [2.088, 3.343, 7.488], [1.322, 4.95, 11.195], [8.317, 9.753, 9.433], [4.607, 3.076, 9.217], [7.963, 2.848, 10.574], [7.022, 1.176, 12.518], [5.295, 6.881, 6.519], [3.536, 4.333, 20.344], [7.73, 0.592, 24.824], [7.402, 9.342, 23.011], [4.812, 5.908, 20.733], [6.959, 0.538, 19.462], [0.261, 5.467, 16.113], [10.17, 0.597, 24.773], [4.873, 9.348, 22.814], [1.622, 0.61, 17.673], [9.928, 2.593, 20.674], [1.039, 4.092, 23.299], [2.479, 4.091, 24.826], [4.92, 7.597, 24.773], [8.875, 5.842, 24.4], [6.072, 7.653, 21.183], [7.73, 4.092, 24.828], [2.152, 2.342, 23.012], [0.177, 7.3, 17.509], [7.076, 7.784, 19.191], [5.673, 9.378, 19.305], [6.572, 4.618, 15.216], [5.918, 0.702, 21.209], [2.48, 0.591, 24.826], [8.875, 4.272, 20.388], [6.653, 2.389, 15.165], [10.328, 2.566, 15.917], [7.402, 2.344, 23.012], [3.624, 5.842, 24.401], [3.625, 9.341, 24.399], [6.289, 4.094, 23.301], [9.862, 8.28, 15.78], [10.106, 5.869, 20.729], [9.958, 9.03, 20.541], [2.152, 9.342, 23.011], [8.665, 4.268, 14.35], [3.548, 7.416, 20.623], [2.903, 9.552, 19.216], [5.961, 6.07, 19.093], [0.652, 0.437, 20.736], [0.696, 7.574, 21.241], [3.021, 2.205, 19.177], [7.307, 9.792, 14.771], [4.591, 2.421, 20.682], [1.038, 0.592, 23.3], [8.876, 2.343, 24.401], [10.17, 4.098, 24.77], [10.124, 2.349, 22.816], [8.257, 9.495, 19.555], [7.73, 7.592, 24.825], [1.039, 7.592, 23.298], [8.875, 9.342, 24.4], [2.479, 7.591, 24.824], [10.123, 9.351, 22.814], [10.123, 5.851, 22.814], [1.903, 4.116, 19.179], [5.711, 2.186, 19.018], [4.5, 5.526, 15.429], [7.74, 8.15, 15.924], [2.152, 5.841, 23.011], [4.375, 9.21, 20.781], [6.289, 7.592, 23.3], [0.332, 8.74, 18.806], [6.288, 0.592, 23.299], [4.417, 1.139, 16.422], [7.402, 5.841, 23.014], [10.17, 7.597, 24.77], [8.578, 7.347, 17.722], [3.624, 2.341, 24.401], [4.874, 2.348, 22.817], [4.92, 4.096, 24.772], [4.92, 0.594, 24.772], [4.873, 5.851, 22.816], [4.15, 7.886, 17.079], [8.438, 1.491, 20.294], [7.154, 0.856, 17.423], [0.581, 5.766, 18.933], [9.569, 4.113, 15.839], [0.668, 7.613, 14.349], [6.176, 8.17, 17.2], [5.911, 1.983, 16.708], [6.041, 4.352, 13.35], [8.725, 7.258, 20.444], [5.636, 3.791, 16.972], [0.891, 4.173, 21.165], [7.236, 6.491, 15.118], [8.165, 4.25, 16.932], [3.381, 0.646, 20.964], [2.77, 5.29, 15.606], [2.156, 6.199, 14.155], [0.547, 2.64, 19.052], [2.144, 2.014, 16.229], [7.115, 4.126, 19.049], [2.062, 0.592, 19.401], [5.908, 4.036, 21.218], [2.605, 4.627, 17.381], [3.901, 4.856, 11.996]]}, "structure_after_r2SCAN": {"cell_angstrom": [10.5, 10.5, 30.0], "elements": "O Si O Si O O O Si Si Si Si O O O O O O O Si O O O O O O O O Si Si O O O Si Si Si Si O O O O O Si O Si Si O O Si O O O Si Si Si O O Si O O O O O O O O O O Si Si O O Si O O O Hf Hf O O O O Hf Hf O O Hf O O O Hf Hf O Hf O O O O O O Hf Hf Hf O Hf Hf O O O O O O O O O Hf Hf Hf O O O O Hf Hf O O O Hf O O Hf O Hf Hf O Hf O O O O Hf O O O O Hg O O O Mo Hg O Mo O O O O O O O Mo O O Hg Hg Mo O O O", "tags": "000111001000100001110011001000101100001100001110000111111100111110111110122111221122221221111121112222111211111111122221222222111121212122122222111111111111111111111111", "positions_angstrom": [[5.39, 8.342, 5.806], [2.246, 3.444, 5.889], [2.34, 6.485, 7.874], [2.378, 9.024, 11.456], [9.079, 5.201, 10.654], [6.146, 9.37, 12.642], [1.194, 2.421, 5.172], [0.856, 8.887, 6.388], [7.786, 4.405, 10.07], [4.861, 2.137, 6.504], [2.404, 6.354, 6.244], [0.125, 1.775, 7.497], [9.672, 9.55, 10.284], [1.341, 10.381, 5.95], [5.27, 7.155, 8.121], [6.27, 3.005, 6.516], [5.158, 4.375, 8.364], [3.27, 3.672, 9.879], [1.66, 1.399, 11.204], [5.582, 6.871, 12.345], [3.773, 2.955, 5.597], [7.704, 4.504, 8.4], [8.829, 9.804, 12.737], [2.691, 4.223, 15.05], [3.962, 6.274, 5.876], [1.108, 8.76, 7.985], [2.373, 8.091, 10.141], [6.443, 4.4, 7.369], [5.823, 9.786, 6.419], [7.312, 9.922, 5.83], [7.331, 0.321, 10.143], [1.628, 7.661, 5.65], [5.528, 5.28, 12.139], [6.92, 1.692, 10.903], [0.986, 2.712, 8.477], [5.941, 8.342, 8.977], [6.418, 5.698, 6.377], [5.719, 9.681, 8.048], [2.625, 0.099, 11.2], [0.871, 8.933, 12.175], [4.353, 1.982, 8.055], [0.433, 1.247, 5.993], [5.031, 0.62, 5.946], [8.786, 10.09, 6.383], [10.103, 9.948, 11.785], [5.147, 8.525, 10.351], [3.584, 8.567, 12.417], [1.553, 7.498, 8.887], [9.752, 8.802, 6.12], [9.444, 0.815, 5.531], [1.853, 4.984, 5.554], [2.718, 4.078, 11.344], [0.114, 5.172, 10.129], [5.138, 8.344, 11.957], [0.239, 0.94, 11.857], [2.282, 2.652, 12.027], [7.324, 10.329, 13.211], [5.491, 2.306, 10.364], [0.121, 3.906, 9.124], [8.699, 10.322, 7.998], [7.538, 8.314, 9.289], [6.431, 4.964, 10.801], [2.404, 7.769, 16.823], [0.318, 6.623, 9.446], [1.476, 1.746, 9.653], [2.088, 3.343, 7.488], [1.349, 4.963, 11.192], [8.312, 9.754, 9.431], [4.603, 3.082, 9.21], [7.982, 2.85, 10.513], [7.012, 1.279, 12.484], [5.295, 6.881, 6.519], [3.649, 4.989, 20.473], [7.822, 1.26, 24.948], [7.493, 10.01, 23.134], [4.92, 6.561, 20.859], [7.098, 1.174, 19.598], [0.419, 6.004, 16.228], [10.262, 1.265, 24.897], [4.965, 10.017, 22.938], [1.726, 1.274, 17.832], [10.052, 3.26, 20.773], [1.131, 4.76, 23.423], [2.571, 4.759, 24.95], [5.012, 8.265, 24.896], [8.967, 6.511, 24.523], [6.187, 8.309, 21.305], [7.821, 4.76, 24.952], [2.244, 3.01, 23.135], [0.338, 7.928, 17.661], [7.215, 8.415, 19.324], [5.816, 10.014, 19.419], [6.753, 5.099, 15.253], [6.031, 1.353, 21.326], [2.572, 1.26, 24.949], [8.984, 4.93, 20.507], [6.859, 2.888, 15.304], [10.586, 3.107, 15.866], [7.494, 3.012, 23.136], [3.716, 6.51, 24.524], [3.717, 10.009, 24.523], [6.381, 4.762, 23.424], [10.009, 8.837, 15.901], [10.227, 6.533, 20.861], [10.089, 9.698, 20.652], [2.244, 10.01, 23.135], [8.817, 4.837, 14.437], [3.67, 8.078, 20.723], [3.077, 10.196, 19.308], [6.062, 6.716, 19.213], [0.786, 1.088, 20.843], [0.809, 8.236, 21.361], [3.142, 2.858, 19.306], [7.369, 10.156, 14.801], [4.721, 3.083, 20.79], [1.13, 1.261, 23.424], [8.967, 3.011, 24.525], [10.262, 4.766, 24.894], [10.216, 3.018, 22.939], [8.392, 10.127, 19.656], [7.822, 8.26, 24.949], [1.131, 8.261, 23.421], [8.967, 10.01, 24.524], [2.571, 8.259, 24.947], [10.215, 10.02, 22.938], [10.215, 6.519, 22.938], [2.023, 4.771, 19.29], [5.86, 2.824, 19.12], [4.713, 6.072, 15.502], [7.888, 8.631, 16.051], [2.244, 6.509, 23.135], [4.516, 9.861, 20.894], [6.381, 8.261, 23.423], [0.47, 9.393, 18.917], [6.38, 1.26, 23.423], [4.568, 1.764, 16.542], [7.494, 6.51, 23.137], [10.262, 8.266, 24.894], [8.74, 7.898, 17.869], [3.716, 3.01, 24.525], [4.966, 3.016, 22.941], [5.011, 4.765, 24.896], [5.012, 1.262, 24.895], [4.965, 6.519, 22.94], [4.321, 8.43, 17.189], [8.584, 2.114, 20.434], [7.285, 1.388, 17.55], [0.73, 6.432, 19.068], [9.768, 4.632, 15.906], [0.803, 8.081, 14.541], [6.329, 8.758, 17.321], [6.09, 2.553, 16.848], [6.117, 4.627, 13.462], [8.848, 7.914, 20.585], [5.886, 4.393, 17.058], [1.006, 4.834, 21.287], [7.406, 6.977, 15.249], [8.436, 4.685, 17.069], [3.496, 1.3, 21.091], [2.983, 5.848, 15.72], [2.352, 6.776, 14.289], [0.629, 3.366, 19.133], [2.343, 2.59, 16.342], [7.254, 4.808, 19.148], [2.222, 1.211, 19.536], [6.022, 4.69, 21.332], [2.804, 5.232, 17.494], [3.947, 4.85, 12.03]]}, "run_times": ["melt and quench of 2 cells with the learned potential PET-MAD, 64 runs (168 atoms): 3,523 to 6,731 s each on 4 vCPUs (AMD EPYC, Intel Xeon).", "r²SCAN relaxation, 121 runs (168 atoms): 166 to 1,417 s each on 16 vCPUs (AMD EPYC, Intel Xeon).", "HSE06 single point, 3 runs (168 atoms): 482 to 1,076 s each on 16 vCPUs (AMD EPYC, Intel Xeon)."]}